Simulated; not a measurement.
{"formula": "K4SiO4", "space_group": "P2_1/c", "property": "Bader charges", "method": {"name": "r²SCAN, with Bader's analysis of the density", "program": "our DFT code", "known_error": "In our tests on over 100 crystals, our DFT code's and VASP's mean charges of an element differed by 0.01 e in the median, and by about 0.3 e at most, in perchlorates, where our DFT code's match a calculation with all the electrons."}, "notes": ["A Bader charge is not an oxidation state: in a salt it's usually smaller, and in an alloy it also counts how the atoms share the space.", "Our own script averages the atoms' charges, and gives any maximum of the density on a bond between two like atoms of a non-metal or metalloid to those atoms.", "The remaining notes are on the crystal's structure and ground state.", "The gap in r²SCAN is typically 20 to 30% too narrow, by our tests."], "values": {"mean_charges_e": {"K": 0.83, "Si": 3.27, "O": -1.64}, "mean_basin_volumes_Å3": {"K": 20.0, "Si": 3.0, "O": 18.5}}, "structure": {"cell": {"a": 10.34, "b": 6.404, "c": 10.288, "beta": 112.56}, "sites": [["K", "4e", 0.065, 0.0894, 0.2008], ["K", "4e", 0.1582, 0.6112, 0.0801], ["K", "4e", 0.3699, 0.6701, 0.8894], ["K", "4e", 0.4251, 0.1885, 0.7947], ["Si", "4e", 0.2406, 0.131, 0.9885], ["O", "4e", 0.0887, 0.2325, 0.9709], ["O", "4e", 0.219, 0.4995, 0.3434], ["O", "4e", 0.3028, 0.5244, 0.6281], ["O", "4e", 0.3538, 0.1755, 0.5104]], "relaxed_in": "r²SCAN", "starting_structure": "a measured one from the Crystallography Open Database"}, "ground_state": {"method": "r²SCAN", "program": "our DFT code", "energy_above_hull_meV_per_atom": 0, "magnetic_order": "none"}, "run_times": {"this_property": ["Our DFT code, r²SCAN single point with Bader charges (36 atoms, 72 k-points): 24 s on 16 vCPUs (AMD EPYC)."]}}